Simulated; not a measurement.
{"formula": "LaNiPdAl5", "space_group": "Imm2", "property": "orbital make-up of the electronic states", "method": {"name": "r²SCAN, with Löwdin's projections of the states", "program": "our DFT code", "known_error": "In our tests on 61 crystals, our DFT code and VASP agreed within 0.05 eV on a centre and 1 point on a share nine times in ten, but another choice of orbitals often changes a share by 10 to 60% of itself, and typically moves a centre by 0.1 eV, or by 0.3 for an early metal's d and 0.7 for a metal's p."}, "notes": ["Our DFT code projects the states on free atoms' orbitals, made orthogonal by Löwdin's method, and our own script averages over energy, so counts and shares are approximate.", "A shell's centre is the mean energy of the middle 80% of its filled states, over all its element's atoms, and its marks are the means around their 10% and 90% points. Its count includes its share of the bonds, so a formally empty shell has one too.", "Energies are from the Fermi level, and states are counted down to −12 eV, or −17 for La 5d and Al 3p. A shell may have gaps between its marks, so its centre is a mean and needn't be a level. Weight in a distant band can pull a mark far out, and the centre too.", "Densities of states are of both spins, and are converged to about 5%, except beside narrow peaks and in dips. Those at the Fermi level are averaged over about 0.1 eV, so beside a steep edge they take in its tail.", "The rest of the states lies in shells that aren't named, such as most elements' outer s, or in no orbital, as between the atoms. Most metals' empty p shells aren't projected on, so their neighbours' counts and shares take in part of that weight.", "The d shell of La is wide enough to take in part of the neighbours' states, so its weight in the filled states and at the Fermi level can be too high.", "The f shell of La is empty in the free atom, so its count is mixed in from other states, and its weight in the filled states and at the Fermi level depends much on the projection."], "structure": {"cell": {"a": 4.069, "b": 7.15, "c": 9.798}, "sites": [["La", "2a", 0, 0, 0], ["Ni", "2b", 0, 0.5, 0.2449], ["Pd", "2b", 0, 0.5, 0.7693], ["Al", "2b", 0, 0.5, 0.0131], ["Al", "4d", 0, 0.1829, 0.6642], ["Al", "4d", 0, 0.1951, 0.3506]], "relaxed_in": "r²SCAN", "starting_structure": "a calculated one from the Open Quantum Materials Database"}, "values": {"filled_shells": {"La 5d": {"electrons_per_atom": 2.2, "centre_eV": -2.38, "lower_mark_eV": -6.0, "upper_mark_eV": -0.5}, "La 4f": {"electrons_per_atom": 0.2, "centre_eV": -1.58, "lower_mark_eV": -4.4, "upper_mark_eV": -0.2}, "Ni 3d": {"electrons_per_atom": 8.9, "centre_eV": -2.41, "lower_mark_eV": -3.5, "upper_mark_eV": -1.3}, "Pd 4d": {"electrons_per_atom": 9.3, "centre_eV": -4.5, "lower_mark_eV": -5.7, "upper_mark_eV": -2.8}, "Al 3p": {"electrons_per_atom": 2.2, "centre_eV": -3.47, "lower_mark_eV": -7.5, "upper_mark_eV": -0.8}}, "states_at_the_fermi_level_per_eV_per_atom": 0.3, "mean_states_per_eV_per_atom_in_ranges_from_the_fermi_level": {"−1.5 to 0 eV": 0.46, "−0.3 to 0 eV": 0.29, "0 to 0.3 eV": 0.32, "0 to 1.5 eV": 0.32}, "shares_at_the_fermi_level_percent": {"Al 3p": 45, "La 5d": 19, "Ni 3d": 12, "Pd 4d": 6, "La 4f": 3, "the rest": 14}, "states_at_the_fermi_level_per_eV_per_atom_of_its_element": {"La 5d": 0.46, "La 4f": 0.084, "Ni 3d": 0.3, "Pd 4d": 0.14, "Al 3p": 0.22}}, "ground_state": {"method": "r²SCAN", "program": "our DFT code", "energy_above_hull_meV_per_atom": 4, "magnetic_order": "none"}, "notes_on_the_results": {"notes": ["Within 1.5 eV of the Fermi level the density of states, per eV and atom and averaged over about 0.1 eV, is highest (0.68) at −1.30 eV. Within 1.5 eV of the Fermi level it is lowest (0.27) at +1.00 eV."]}, "run_times": {"this_property": ["Our DFT code, r²SCAN single point with density of states (8 atoms, 10×10×10 k-mesh, 19×19×19 k-mesh for the density of states): 61 s on 16 vCPUs (AMD EPYC)."]}}